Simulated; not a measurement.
{"film": "Ir", "face": "Ir(100)", "precursor": "Ir(EtCp)(cod)", "co_reactants": ["HCOOH"], "abbreviations": {"EtCpH": "1-ethylcyclopentadiene, C7H10", "EtCp": "ethylcyclopentadienyl, C7H9", "cod": "1,5-cyclooctadiene, C8H12"}, "about": "A calculated cycle of thermal atomic layer deposition (ALD), in growth on one face of the film itself, so it says nothing of nucleation on another material. Its values are calculated, and use a measurement only where they say so. The precursor and the process may never have been tried, and volatility wasn't calculated. * marks an adsorbed species, (g) a gas and (s) a solid. Formulas show which atoms are joined, and no multiple bonds.", "caveat": "In rev-vdW-DF2's tests of this slab with Cl, CO and an adatom, a finer k-mesh than the energies' moved an energy of adsorption by up to 0.009 eV (0.5%), a wider cell (where the site was the same) by 0.02 eV (0.9%), and more held layers by 0.06 eV (3.3%), where the percentages are of those energies' mean size. This face is as it was cut. A real clean Ir(100) takes on a denser, nearly hexagonal top layer, which many adsorbates undo, and which wasn't calculated.", "series": ["Thermal ALD on Ir(100) with HCOOH, in which the metal's precursor changes", "Thermal ALD on Ir(100) from Ir(EtCp)(cod), in which the co-reactant changes", "Thermal ALD from Ir(EtCp)(cod) and HCOOH, in which the film or its face changes"], "conditions": "Ir(EtCp)(cod) at 10 Pa for 2 s, then HCOOH at 100 Pa for 10 s, each followed by 5 s in vacuum.", "method": {"slab": "The slab was cut from the crystal at rev-vdW-DF2's lattice (a = 3.859 Å), and is 7.7 Å thick, with its lowest 60% of atoms held. In rev-vdW-DF2 its surface energy is 22% above that of the lowest face that was tried, (111).", "dft": "Plane-wave PAW DFT in our DFT code. Each adsorbed fragment and each step was calculated alone on a slab about 11 to 14 Å wide. Learned potentials proposed poses and paths, and rev-vdW-DF2 gave the structures and the adsorbates' harmonic vibrations. r²SCAN+rVV10, optB88-vdW and RPBE are single points on those. optB88-vdW is close kin to rev-vdW-DF2, so their agreement shows little. RPBE has no dispersion, and can leave a molecule unbound on those structures, which acts as a false barrier to its landing, so its kinetics means little for bulky precursors.", "network": "The steps were listed by rule: the loss of each ligand, the scissions of small fragments, chosen transfers of H and of ligands, and the ways to volatile products. A step outside that list may be faster. A metal complex or silane that any of our cycles doses is taken only in the pose in which it lands, even where a step makes it on the face. Some have a form that is lower by 0.2 to about 2 eV, so such a step can be far too slow. A larger ligand breaks down only by the one or two routes that a rough search with the learned potential PET-MAD found easiest, and takes H in one order. That choice matters: for one Ru precursor, adding other cycles' carbon fragments cut the growth 7 to 600 times, and the precursor's own deposition thousands of times.", "rates": "Harmonic transition-state theory, on the adsorbates' own modes less a saddle's lowest, with those under 50 cm⁻¹ raised to that, and ideal gases with their full entropy. There's no tunnelling, and equivalent paths count once. Diffusion and a molecule's landing in its adsorbed state are assumed to have no barrier. An atom joins or leaves a solid, with no barrier, as a bare adatom. On a flat face a lone one usually lies well above the solid, so the last ligand may leave more easily at a real step or island. A metal atom can also do so with one of the face's O, as at a kink, and in a further run with one halogen. Either can give etching, which may or may not be real. Where DFT's layers of a compound film's own elements, or of Al or Zn, gather into islands, atoms also pass straight between those and the solids, which can speed etching as well as growth, though a step's values are a lone adatom's. Other atoms first have to leave theirs.", "simulation": "Our own mean-field rate equations, with 15 sites a nm² and nothing fitted to measurements, ran from the clean face for up to 100 cycles. Residues can go on building up for thousands, so even a growth that isn't marked as still changing may later fall, or stop. By-products never return, one with a metal, Si or B but no C or H leaves no faster than its vapour pressure in that functional allows (where it isn't also a reactant, and the calculated solids and 100 Pa of O2 can make it up; RPBE's is often many powers of ten above the others', and can give false etching), and the face keeps its structure. In a cycle, residues stay on top and block the face, and a solid that their chemical potentials favour is only noted. The precursor was also run by itself, on the steps that all its cycles on this face share, and once more with its metal's carbides, nitrides, oxides and phosphides free to grow and one atomic layer of the film within reach. Any carbon of its own can also become graphite, with no barrier, in a third such run, and in no other. In those three its own O, and its N except on a nitride, are crowded as its other fragments are. No other solid has a surface of its own, so the model can miss the growth of an oxide that ends a real window. The cycles ended sooner only where they repeated exactly, or were very slow to integrate. Any others are marked as still changing if their deposit varied by over 5% plus 0.005 atoms a nm² in the last 30, unless they swing. A swing's mean can depend on the time steps. Bare foreign adatoms that are under 1e-20 a site name no solid, unless the face also holds islands of them, or bare carbon chains.", "crowding": "A fragment's binding weakens as in DFT's layers of it, or of one with the same two or more atoms other than H, and steeply beyond the densest, which a small cell can make too sharp for a large ligand. Any other, and NH3, is raised by the layer's spreading pressure times its van der Waals footprint, and if it's volatile by at most its binding. Any attraction in DFT's layers is left out, unless single atoms gather into islands. A gas with a calculated vapour pressure counts as volatile above 1e-4 Pa, a sharp switch that can itself start or stop the growth. Only this cycle's own layers lend their curves, so another cycle on this face may crowd the same fragment differently. A molecule that may lie on top of the layer takes almost no room, so one that evaporates slowly can pile up past a layer. A metal complex's saddle is raised as its reactants are, and any other by the mean of its two sides. There are no hydrogen bonds between unlike species, so NH3 and H2O are hindered too much. In 5678 of our rev-vdW-DF2 calculations of a fragment or a saddle in a layer of another, made after this rule was chosen, the mean rise was 0.52 eV, and 0.80 eV by this rule, whose mean error was 0.50 eV (77% of the rises' mean size). 40% of those layers were of O, CO, Cl or F, and 75% on pure metals. A full layer can jam, since a step's products need their whole size in it, which can give a false lack of growth. Growth can be very sensitive to those sizes: making one residue 7% smaller cut one cycle's a hundredfold, and giving fragments that differ only in H their own sizes, in place of one, moved some onsets by over 200 K, in several functionals alike. The model also assumes that H crowds only H, that bare metal atoms crowd only each other, that a co-reactant's own O, N, halogen, Si, B, Al or Zn species crowd only each other (but for O beside a halide or oxide precursor), and that all the rest crowd each other. In DFT's layers those groups do crowd each other. The assumption stands in for a real layer's defects and for reactions on top of it, so the groups' amounts can add up to more than a real face holds. One further run has a single group. Where a layer was calculated in two cells, and its lone fragment binds more strongly in the wider one than in the narrower, that gain is left out, as is any smaller repulsion."}, "checks_against_measurements": ["This model missed our pass mark against published processes (70% of each outcome right, and temperatures within 50 K, better than guessing their median and 75% in order). So did an earlier version, whose cases guided its changes. It ran at its own doses, on flat faces, and is fitted to no case, but wasn't built blind to any. Growth counted, self-limited or not, at any temperature that the paper tried, unless one foreign solid stayed favoured. The figures are rev-vdW-DF2's. Its new cases are too few for a pass. Of 6 processes that grew the metal, it grew it in 3, but all of those are just old cases with one more dose. In 6 that grew an oxide or a nitride, it grew no metal, but nothing else either. For 7 precursors, its temperatures of decomposition were a mean 219 K from the published ones (42% of the absolute temperature; +162 K with its sign), or 120 K (23%; +40 K) if their carbon can become graphite, against 85 K for guessing their median. Many of the published ones are only upper bounds, and one is disputed. On the old cases, which are no test of the changes, it grew the metal in 19 of the 24 that did (RPBE in 4, and rev-vdW-DF2 in 2 if every adsorbate crowds every other), and wrongly in 3 of the 11 that didn't. It was off by 78 K (16%; +58 K) in 18 lowest reported temperatures of growth, against 47 K for guessing, and by 267 K (50%; +255 K) in 8 of decomposition, or 126 K (24%; +37 K) with graphite, against 86 K. Temperatures outside 50 to 650 °C count as those ends, and without graphite 9 of the 15 precursors didn't decompose below 650 °C. Most of the processes that grew the metal burn the ligands of Ru, Rh or Ir, and none confirms the model's growth from a chloride, or of a silicide or an aluminide.", "The model also missed our pass mark on published processes for Co, Cu, Ni, Pt, W and four nitrides, with no silicide or aluminide among them. They were listed beforehand, but the model was then changed after runs on closely related cycles, and a few weren't calculated. In rev-vdW-DF2 it grew the metal in 13 of 15 that did (7 if every adsorbate crowds every other, and 4 in RPBE), though two of those were only a Cu precursor's own decomposition. The count stayed at 13 until more of nitrogen's steps were added, which made it 14, but that came after these results had been seen, so the gain is no test. It grew the metal in just 2 of 12 more that had been set aside as poorer tests. It grew a conducting nitride in 2 of 10 that did, and only from 450 °C. Of 28 that gave an oxide, another nitride or nothing, it wrongly grew the conductor in 11 (4 with that crowding), and nothing in 14. With O₂ or O₃ as the only co-reactant, all 12 processes of Co, Cu, Ni and W really gave oxides, but it gave the metal in 7. It was off by a mean 122 K (23% of the absolute temperature; +89 K with its sign) in 11 lowest reported temperatures of growth, most of all on the nitrides, against 79 K for guessing their median. In 11 temperatures of decomposition, many only bounds and none on Cu or Ni, it was off by 264 K (51%; +264 K), or 135 K (26%; +84 K) with graphite, against 66 K. Those figures count as 650 °C the 2 that didn't grow below that, and the 7 that didn't decompose (1 with graphite).", "Against the tabulated enthalpies of 26 whole reactions of 12 precursors (halides, carbonyls and RuO₄), for each molecule of precursor, the mean absolute error was 1.57 eV (47% of the mean size) in rev-vdW-DF2, 1.59 (47%) in r²SCAN+rVV10, 1.94 (57%) in optB88-vdW and 1.76 (52%) in RPBE. Every one was too far uphill in every method, so the methods' spread doesn't show this error. VASP repeated three of them in all but RPBE, and was a further 0.05 to 0.36 eV uphill (2% to 13% of the error). In rev-vdW-DF2, 93 differences between them of over 0.3 eV (5.1 on average) were 15% off, and 95% had the right sign. So rev-vdW-DF2 missed our pass mark (0.5 eV and 15%). For 3 that burn two precursors' ligands, the mean absolute error was 5.53 eV (8.9% of the mean size) in rev-vdW-DF2, 4.46 (7.1%) in r²SCAN+rVV10, 5.67 (9.1%) in optB88-vdW and 4.88 (7.8%) in RPBE. So rev-vdW-DF2 missed our pass mark (the same).", "Against 15 barriers of small molecules on Ru, Rh, Ir and NiAl, derived from measurements (three are those of functionals that match molecular beams, one of them RPBE), the mean absolute error was 0.41 eV (46% of the mean size) in rev-vdW-DF2, 0.50 (55%) in r²SCAN+rVV10, 0.35 (39%) in optB88-vdW and 0.16 (18%) in RPBE. On average rev-vdW-DF2 put the 7 from the gas 0.56 eV (77%) too low, the 5 splittings on the surface 0.29 eV (31%) too low and the 3 recombinations 0.28 eV (22%) too high. In rev-vdW-DF2, 29 differences between them of over 0.2 eV (0.87 on average) were 58% off, and 86% had the right sign. So rev-vdW-DF2 missed our pass mark (0.2 eV and 25%, with differences under 50% off and 85% right in sign). RPBE met it. Trends between faces are barely tested. No measured case had a halogen, a precursor or a large ligand, or was on Mo or a silicide.", "Against 9 binding energies of H, O and small molecules on Ru, Rh and Ir, derived from measurements, the mean absolute error was 0.33 eV (29% of the mean size) in rev-vdW-DF2, 0.49 (43%) in r²SCAN+rVV10, 0.33 (29%) in optB88-vdW and 0.29 (25%) in RPBE. In rev-vdW-DF2, all of them were too strong. RPBE's error is mostly that of NH₃ and two alkanes, which it binds too weakly or not at all. In rev-vdW-DF2, 7 differences between them of over 0.2 eV (0.61 on average) were 25% off, and 100% had the right sign. So rev-vdW-DF2 missed our pass mark (0.2 eV and 25%, with differences under 50% off and 85% right in sign). Trends between faces are barely tested. No measured case had a halogen, a precursor or a large ligand, or was on Mo or a compound."], "this_network": {"fragments": 95, "steps": {"with a saddle": 125, "with no saddle on their lowest proposed path": 2, "with an estimated top": 5, "dropped, since a fragment of theirs falls apart by itself": 1, "left out for want of a value": 1}, "layers": 13, "left_out": ["C2H5* → CH3* + CH2*"]}, "how_steps_are_given": "Each functional's list is the reaction energy and the barrier (electronic, in eV), and log10 of the rate constant per second at 200, 300 and 400 °C. All are for the bare face, and count from reactants that lie apart, so crowding changes them. A rate is the constant times each reactant's coverage, and a landing's is for one site at its dose's pressure. The bonds and the prefactor are rev-vdW-DF2's, and the prefactor goes with the electronic barrier at 300 °C. The lists of fastest steps rank only scissions, chosen transfers and desorption, and not additions or most other reverse steps, which may be faster.", "cycle": {"simulation": "rev-vdW-DF2's at 375 °C", "outcome": "self-limited growth, with solid C favoured", "its last cycle's balance for each Ir atom, to two figures, without traces but with side reactions, which an endless supply of gas can make huge": "Ir(EtCp)(cod)(g) + 110000 HCOOH(g) → Ir(s) + 100000 CO2(g) + 8700 CO(g) + 100000 H2(g) + 8700 H2O(g)", "route": "One closed route along that cycle's net flows, for one unit of Ir. Others run beside it, so its net reaction needn't be the balance.", "net": {"reaction": "Ir(EtCp)(cod)(g) + 15 HCOOH(g) → Ir(s) + 30 CO(g) + 51/2 H2(g)", "electronic energy, and free energy at 200, 300 and 400 °C with each gas at 1 bar, in eV": {"rev-vdW-DF2": [37.64, 4.61, -0.89, -6.43], "r²SCAN+rVV10": [41.04, 8.01, 2.51, -3.03], "optB88-vdW": [34.99, 1.96, -3.54, -9.08], "RPBE": [31.83, -1.2, -6.7, -12.24]}, "agreement": "The functionals disagree on the sign at 300 °C, where they differ by up to 9.21 eV, or 270% of its mean size.", "by_other_methods": {"about": "Enthalpy at 298 K, partly from measurement. The gases and the solid's free atoms are in each method, in Gaussians, with rev-vdW-DF2's vibrations. The atoms condense by their elements' measured enthalpies of sublimation (CRC Handbook, 2000), and a compound forms from its elements in rev-vdW-DF2. It has no spin–orbit coupling, whose lowering of a heavy atom would put deposition further downhill. No rate or simulation uses it. Against the tabulated enthalpies of 12 reductions of gaseous halides and oxides by H₂, the mean absolute error was 0.46 eV (20% of the mean size) in ωB97M-V, 0.55 (23%) in ωB97M(2) and 0.35 (15%) in CCSD(T). So ωB97M-V missed our pass mark (0.5 eV and 15%). On the 26 reactions by which the slabs' methods were checked, the mean absolute error was 0.72 eV (21% of the mean size) in ωB97M-V, 0.85 (25%) in ωB97M(2) and 0.32 (9.4%) in CCSD(T). On the 3 that burn ligands, the mean absolute error was 1.68 eV (2.7% of the mean size) in ωB97M-V, 1.68 (2.7%) in ωB97M(2) and 0.32 (2.1%) in CCSD(T) (on the 1 that gave a value). No scored case had Rh or Ir.", "enthalpy_at_25_°C_eV": {"CCSD(T)": 22.35, "ωB97M-V": 24.47, "ωB97M(2)": 24.19}}}, "doses": [{"dose": "Ir(EtCp)(cod)", "sum": "Ir(EtCp)(cod)(g) → Ir(s) + CCHCHCCCHCHC* + CCHCHCC* + 1/2 CCHCHC* + 7 H2(g)", "steps": [{"step": "Ir(EtCp)(cod)(g) → Ir(EtCp)(cod)*", "rev-vdW-DF2": [-1.81, 0.0, 3.6, 3.6, 3.5], "r²SCAN+rVV10": [-2.23, 0.0, 3.6, 3.6, 3.5], "optB88-vdW": [-1.83, 0.0, 3.6, 3.6, 3.5], "RPBE": [0.14, 0.14, -3.3, -2.9, -2.7]}, {"step": "Ir(EtCp)(cod)* → Ir(cod)* + (EtCp)*", "note": "Its top is the highest of several saddles.", "rev-vdW-DF2": [-3.97, 0.15, 11.4, 11.6, 11.8], "r²SCAN+rVV10": [-4.26, 0.09, 12.0, 12.1, 12.2], "optB88-vdW": [-3.9, 0.2, 10.8, 11.1, 11.4], "RPBE": [-3.39, 0.26, 10.3, 10.7, 11.0], "bonds_at_the_saddle": "Ir–C 2.30 Å", "log10_prefactor": 12.9}, {"step": "Ir(cod)* → Ir(cyclo[CCH2CH2CHCHCH2CH2CH])* + H*", "rev-vdW-DF2": [-0.24, 0.55, 8.3, 9.1, 9.6], "r²SCAN+rVV10": [-0.46, 0.46, 9.3, 9.9, 10.3], "optB88-vdW": [-0.04, 0.7, 6.7, 7.7, 8.4], "RPBE": [0.33, 0.92, 4.4, 5.8, 6.8], "bonds_at_the_saddle": "C–H 1.43 Å", "log10_prefactor": 13.9}, {"step": "Ir(cyclo[CCH2CH2CHCHCH2CH2CH])* → Ir* + cyclo[CCH2CH2CHCHCH2CH2CH]*", "note": "In DFT further bonds parted beyond its top.", "rev-vdW-DF2": [0.47, 2.0, 3.9, 5.3], "r²SCAN+rVV10": [0.46, 1.11, 2.6, 4.5, 5.7], "optB88-vdW": [0.44, 1.26, 1.0, 3.1, 4.6], "RPBE": [0.76, 1.67, -3.3, -0.5, 1.6], "bonds_at_the_saddle": "Ir–C 2.31 Å", "log10_prefactor": 14.2}, {"step": "cyclo[CCH2CH2CHCHCH2CH2CH]* → cyclo[CCCH2CH2CHCHCH2CH2]* + H*", "rev-vdW-DF2": [-0.8, 0.12, 12.7, 12.8, 12.8], "r²SCAN+rVV10": [-0.87, 0.08, 13.0, 13.0, 13.1], "optB88-vdW": [-0.7, 0.16, 12.2, 12.4, 12.5], "RPBE": [-0.66, 0.16, 12.2, 12.3, 12.5], "bonds_at_the_saddle": "C–H 1.45 Å", "log10_prefactor": 13.8}, {"step": "cyclo[CCCH2CH2CHCHCH2CH2]* → cyclo[CCCH2CH2CCHCH2CH2]* + H*", "rev-vdW-DF2": [-0.44, 0.19, 11.9, 12.1, 12.3], "r²SCAN+rVV10": [-0.63, 0.16, 12.3, 12.4, 12.5], "optB88-vdW": [-0.42, 0.26, 11.2, 11.6, 11.8], "RPBE": [-0.45, 0.26, 11.2, 11.5, 11.8], "bonds_at_the_saddle": "C–H 1.53 Å", "log10_prefactor": 13.8}, {"step": "cyclo[CCCH2CH2CCHCH2CH2]* → cyclo[CCCH2CH2CCCH2CH2]* + H*", "rev-vdW-DF2": [-0.57, 0.11, 12.9, 12.9, 12.9], "r²SCAN+rVV10": [-0.53, 0.2, 11.9, 12.1, 12.2], "optB88-vdW": [-0.5, 0.18, 12.1, 12.2, 12.4], "RPBE": [-0.44, 0.22, 11.7, 11.9, 12.1], "bonds_at_the_saddle": "C–H 1.46 Å", "log10_prefactor": 13.9}, {"step": "cyclo[CCCH2CH2CCCH2CH2]* → cyclo[CCCH2CH2CCCH2CH]* + H*", "rev-vdW-DF2": [-0.18, 0.83, 6.0, 7.3, 8.2], "r²SCAN+rVV10": [-0.3, 0.66, 7.8, 8.8, 9.4], "optB88-vdW": [-0.1, 0.91, 5.2, 6.6, 7.6], "RPBE": [-0.09, 0.88, 5.4, 6.8, 7.8], "bonds_at_the_saddle": "C–H 1.55 Å", "log10_prefactor": 14.6}, {"step": "cyclo[CCCH2CH2CCCH2CH]* → cyclo[CCCH2CH2CCCHCH]* + H*", "rev-vdW-DF2": [-0.14, 1.13, 3.8, 5.6, 6.9], "r²SCAN+rVV10": [-0.26, 1.06, 4.6, 6.3, 7.5], "optB88-vdW": [-0.09, 3.3, 5.2, 6.6], "RPBE": [-0.09, 1.17, 3.4, 5.3, 6.6], "bonds_at_the_saddle": "C–H 1.55 Å", "log10_prefactor": 15.6}, {"step": "cyclo[CCCH2CH2CCCHCH]* → cyclo[CCCH2CHCCCHCH]* + H*", "rev-vdW-DF2": [-0.08, 0.92, 4.6, 6.1, 7.1], "r²SCAN+rVV10": [-0.2, 0.89, 4.9, 6.3, 7.3], "optB88-vdW": [0.0, 1.01, 3.6, 5.3, 6.4], "RPBE": [0.04, 1.05, 3.3, 5.0, 6.2], "bonds_at_the_saddle": "C–H 1.35 Å", "log10_prefactor": 14.2}, {"step": "(EtCp)* → cyclo[C(CH2CH2)CHCHCHCH]* + H*", "rev-vdW-DF2": [-0.48, 0.44, 8.6, 9.1, 9.6], "r²SCAN+rVV10": [-0.63, 0.37, 9.4, 9.8, 10.1], "optB88-vdW": [-0.4, 0.55, 7.5, 8.2, 8.8], "RPBE": [-0.1, 0.78, 5.0, 6.2, 7.0], "bonds_at_the_saddle": "C–H 1.44 Å", "log10_prefactor": 13.0}, {"step": "cyclo[C(CH2CH2)CHCHCHCH]* → cyclo[C(CH2CH)CHCHCHCH]* + H*", "rev-vdW-DF2": [-0.5, 0.14, 12.5, 12.6, 12.6], "r²SCAN+rVV10": [-0.61, 0.08, 13.0, 13.1, 13.0], "optB88-vdW": [-0.41, 0.22, 11.6, 11.8, 12.0], "RPBE": [-0.41, 0.21, 11.7, 11.9, 12.1], "bonds_at_the_saddle": "C–H 1.50 Å", "log10_prefactor": 13.8}, {"step": "cyclo[CCCH2CHCCCHCH]* → CCH2CHCCCHCHC*", "rev-vdW-DF2": [-0.76, 1.25, 1.0, 3.2, 4.8], "r²SCAN+rVV10": [-0.9, 1.35, -0.1, 2.3, 4.0], "optB88-vdW": [-0.79, 1.19, 1.7, 3.8, 5.3], "RPBE": [-0.77, 1.22, 1.3, 3.5, 5.1], "bonds_at_the_saddle": "C–C 2.02 Å", "log10_prefactor": 14.2}, {"step": "cyclo[C(CH2CH)CHCHCHCH]* → cyclo[C(CH2C)CHCHCHCH]* + H*", "rev-vdW-DF2": [-0.14, 0.67, 7.3, 8.3, 9.1], "r²SCAN+rVV10": [-0.25, 0.63, 7.6, 8.6, 9.3], "optB88-vdW": [-0.1, 0.72, 6.7, 7.8, 8.7], "RPBE": [-0.1, 0.71, 6.8, 7.9, 8.7], "bonds_at_the_saddle": "C–H 1.41 Å", "log10_prefactor": 14.1}, {"step": "cyclo[C(CH2C)CHCHCHCH]* → CHCHCHCHCCH2C*", "rev-vdW-DF2": [0.38, 1.09, 1.7, 3.7, 5.1], "r²SCAN+rVV10": [0.2, 1.07, 1.9, 3.9, 5.2], "optB88-vdW": [0.49, 1.14, 1.2, 3.2, 4.7], "RPBE": [0.51, 1.13, 1.3, 3.3, 4.7], "bonds_at_the_saddle": "C–C 1.97 Å", "log10_prefactor": 13.3}, {"step": "CCH2CHCCCHCHC* → CCHCHCCCHCHC* + H*", "rev-vdW-DF2": [-0.18, 0.79, 6.2, 7.4, 8.3], "r²SCAN+rVV10": [-0.28, 0.78, 6.3, 7.5, 8.4], "optB88-vdW": [-0.1, 0.87, 5.3, 6.7, 7.7], "RPBE": [-0.06, 0.89, 5.1, 6.5, 7.5], "bonds_at_the_saddle": "C–H 1.47 Å", "log10_prefactor": 14.4}, {"step": "CHCHCHCHCCH2C* → CHCCHCHCCH2C* + H*", "rev-vdW-DF2": [-0.67, 0.13, 11.7, 11.9, 12.1], "r²SCAN+rVV10": [-0.7, 0.17, 11.3, 11.6, 11.7], "optB88-vdW": [-0.69, 0.12, 11.7, 11.9, 12.1], "RPBE": [-0.7, 0.09, 12.1, 12.2, 12.3], "bonds_at_the_saddle": "C–H 1.35 Å", "log10_prefactor": 13.0}, {"step": "CHCCHCHCCH2C* → CCH2CCHCHCC* + H*", "rev-vdW-DF2": [0.28, 0.98, 4.0, 5.6, 6.8], "r²SCAN+rVV10": [0.19, 0.97, 4.2, 5.8, 6.9], "optB88-vdW": [0.33, 1.04, 3.4, 5.1, 6.4], "RPBE": [0.34, 1.04, 3.4, 5.1, 6.4], "bonds_at_the_saddle": "C–H 1.52 Å", "log10_prefactor": 14.3}, {"step": "CCH2CCHCHCC* → CCHCHCC* + CH2C*", "rev-vdW-DF2": [0.28, 1.17, 2.2, 4.2, 5.7], "r²SCAN+rVV10": [0.21, 1.24, 1.4, 3.6, 5.2], "optB88-vdW": [0.33, 1.11, 2.7, 4.7, 6.1], "RPBE": [0.22, 1.1, 2.9, 4.9, 6.2], "bonds_at_the_saddle": "C–C 2.54 Å", "log10_prefactor": 14.5}, {"step": "CH2C* → CHC* + H*", "rev-vdW-DF2": [-0.34, 0.41, 9.7, 10.2, 10.6], "r²SCAN+rVV10": [-0.43, 0.37, 10.1, 10.6, 10.9], "optB88-vdW": [-0.3, 0.44, 9.3, 9.9, 10.4], "RPBE": [-0.23, 0.5, 8.7, 9.5, 10.0], "bonds_at_the_saddle": "C–H 1.44 Å", "log10_prefactor": 13.8}, {"step": "2 CHC* → CCHCHC*", "times": "1/2", "rev-vdW-DF2": [0.29, 1.6, -4.2, -1.2, 0.9], "r²SCAN+rVV10": [0.35, 1.71, -5.4, -2.2, 0.0], "optB88-vdW": [0.3, 1.59, -4.2, -1.2, 0.9], "RPBE": [0.27, 1.64, -4.6, -1.6, 0.6], "bonds_at_the_saddle": "C–C 2.00 Å", "log10_prefactor": 12.8}, {"step": "2 H* → H2*, with no saddle by assumption", "times": "7", "note": "Many starts of H2* fell apart as they relaxed on the learned potential PET-MAD, so the simulation lets it split and rejoin with no saddle, beside any path that has one. DFT didn't test that.", "reaction_energy_eV": {"rev-vdW-DF2": 1.24, "r²SCAN+rVV10": 1.51, "optB88-vdW": 1.13, "RPBE": 1.04}}, {"step": "H2* → H2(g)", "times": "7", "rev-vdW-DF2": [0.05, 0.05, 11.7, 11.6, 11.6], "r²SCAN+rVV10": [0.07, 0.07, 11.5, 11.5, 11.4], "optB88-vdW": [0.06, 0.06, 11.5, 11.5, 11.5], "RPBE": [-0.03, 0.0, 12.6, 12.3, 12.2], "log10_prefactor": 12.1}, {"step": "Ir* → Ir(s)", "reaction_energy_eV": {"rev-vdW-DF2": -0.85, "r²SCAN+rVV10": -0.91, "optB88-vdW": -0.74, "RPBE": -0.7}}]}, {"dose": "HCOOH", "sum": "CCHCHCCCHCHC* + CCHCHCC* + 1/2 CCHCHC* + 15 HCOOH(g) → 30 CO(g) + 37/2 H2(g)", "steps": [{"step": "CCHCHCCCHCHC* → CHCHCCCHCHC* + C*", "rev-vdW-DF2": [-0.45, 1.45, -1.2, 1.4, 3.2], "r²SCAN+rVV10": [-0.53, 1.59, -2.7, 0.2, 2.2], "optB88-vdW": [-0.36, 1.48, -1.5, 1.2, 3.0], "RPBE": [-0.43, 1.39, -0.5, 2.0, 3.7], "bonds_at_the_saddle": "C–C 2.02 Å", "log10_prefactor": 14.2}, {"step": "CHCHCCCHCHC* → CCHCHCC* + C2H2*", "rev-vdW-DF2": [-0.05, 1.35, -0.7, 1.7, 3.4], "r²SCAN+rVV10": [-0.14, 1.39, -1.1, 1.4, 3.2], "optB88-vdW": [-0.06, 1.36, -0.9, 1.6, 3.3], "RPBE": [-0.1, 1.36, -0.9, 1.6, 3.3], "bonds_at_the_saddle": "C–C 2.02 Å", "log10_prefactor": 13.6}, {"step": "CCHCHCC* → CCHCHC* + C*", "times": "2", "rev-vdW-DF2": [-0.43, 1.38, -0.4, 2.0, 3.8], "r²SCAN+rVV10": [-0.5, 1.5, -1.7, 1.0, 2.9], "optB88-vdW": [-0.3, 1.49, -1.6, 1.1, 3.0], "RPBE": [-0.45, 1.35, -0.1, 2.3, 4.0], "bonds_at_the_saddle": "C–C 1.87 Å", "log10_prefactor": 14.2}, {"step": "CCHCHC* → 2 CHC*", "times": "5/2", "rev-vdW-DF2": [-0.29, 1.3, 0.1, 2.4, 4.0], "r²SCAN+rVV10": [-0.35, 1.35, -0.5, 1.9, 3.6], "optB88-vdW": [-0.3, 1.29, 0.2, 2.5, 4.1], "RPBE": [-0.27, 1.37, -0.6, 1.8, 3.5], "bonds_at_the_saddle": "C–C 2.00 Å", "log10_prefactor": 13.9}, {"step": "HCOOH(g) → HCOOH*", "times": "15", "rev-vdW-DF2": [-0.85, 0.0, 5.1, 5.0, 5.0], "r²SCAN+rVV10": [-1.06, 0.0, 5.1, 5.0, 5.0], "optB88-vdW": [-0.87, 0.0, 5.1, 5.0, 5.0], "RPBE": [-0.2, 0.0, 3.3, 3.1, 3.0]}, {"step": "HCOOH* → HCOO* + H*", "times": "15", "rev-vdW-DF2": [-0.8, 0.33, 10.6, 11.0, 11.3], "r²SCAN+rVV10": [-0.95, 0.35, 10.3, 10.7, 11.1], "optB88-vdW": [-0.8, 0.3, 10.9, 11.2, 11.5], "RPBE": [-0.62, 0.32, 10.7, 11.0, 11.3], "bonds_at_the_saddle": "O–H 1.85 Å", "log10_prefactor": 13.9}, {"step": "HCOO* → HCO* + O*", "times": "15", "rev-vdW-DF2": [0.08, 0.71, 5.3, 6.5, 7.3], "r²SCAN+rVV10": [0.02, 0.73, 5.0, 6.3, 7.2], "optB88-vdW": [0.15, 0.75, 4.8, 6.1, 7.0], "RPBE": [0.38, 0.95, 2.7, 4.3, 5.5], "bonds_at_the_saddle": "O–C 1.85 Å", "log10_prefactor": 12.7}, {"step": "C2H2* → 2 CH*", "rev-vdW-DF2": [-0.46, 1.28, 0.3, 2.6, 4.2], "r²SCAN+rVV10": [-0.61, 1.28, 0.4, 2.7, 4.3], "optB88-vdW": [-0.34, 1.27, 0.4, 2.7, 4.3], "RPBE": [-0.44, 1.28, 0.3, 2.6, 4.2], "bonds_at_the_saddle": "C–C 2.02 Å", "log10_prefactor": 13.9}, {"step": "CHC* → CH* + C*", "times": "5", "rev-vdW-DF2": [-0.58, 1.35, -0.8, 1.6, 3.3], "r²SCAN+rVV10": [-0.71, 1.35, -0.9, 1.6, 3.3], "optB88-vdW": [-0.47, 1.4, -1.4, 1.1, 2.9], "RPBE": [-0.56, 1.35, -0.8, 1.6, 3.3], "bonds_at_the_saddle": "C–C 1.95 Å", "log10_prefactor": 13.5}, {"step": "CH* + O* → HCO*", "times": "7", "rev-vdW-DF2": [0.26, 0.91, 2.9, 4.6, 5.8], "r²SCAN+rVV10": [0.32, 1.0, 1.9, 3.8, 5.1], "optB88-vdW": [0.23, 0.84, 3.7, 5.2, 6.3], "RPBE": [0.28, 0.93, 2.7, 4.4, 5.7], "bonds_at_the_saddle": "C–O 1.99 Å", "log10_prefactor": 12.6}, {"step": "HCO* → CO* + H*", "times": "22", "rev-vdW-DF2": [-0.87, 0.71, 7.1, 8.4, 9.3], "r²SCAN+rVV10": [-0.95, 0.84, 5.7, 7.2, 8.3], "optB88-vdW": [-0.91, 0.65, 7.7, 8.9, 9.7], "RPBE": [-1.19, 0.41, 10.3, 11.0, 11.5], "bonds_at_the_saddle": "C–H 1.17 Å", "log10_prefactor": 14.6}, {"step": "C* + O* → CO*", "times": "8", "rev-vdW-DF2": [-0.7, 1.42, -2.4, 0.2, 2.1], "r²SCAN+rVV10": [-0.64, 1.54, -3.7, -0.9, 1.2], "optB88-vdW": [-0.81, 1.34, -1.6, 0.9, 2.7], "RPBE": [-1.04, 1.44, -2.6, 0.1, 2.0], "bonds_at_the_saddle": "C–O 2.00 Å", "log10_prefactor": 12.7}, {"step": "CO* → CO(g)", "times": "30", "rev-vdW-DF2": [2.24, 2.24, -7.5, -3.5, -0.7], "r²SCAN+rVV10": [2.48, 2.48, -10.0, -5.6, -2.5], "optB88-vdW": [2.2, 2.2, -7.1, -3.2, -0.4], "RPBE": [1.87, 1.87, -3.6, -0.3, 2.0], "log10_prefactor": 16.2}, {"step": "2 H* → H2*, with no saddle by assumption", "times": "37/2", "values": "as above"}, {"step": "H2* → H2(g)", "times": "37/2", "values": "as above"}]}]}, "competing_reactions": {"fastest_steps_of_each_reactant_and_ligand": {"Ir(EtCp)(cod)*": [{"step": "Ir(EtCp)(cod)* → Ir(cod)* + (EtCp)*", "values": "as above"}, {"step": "Ir(EtCp)(cod)* → Ir(cyclo[C(CH2CH2)CHCHCHCH])(cod)* + H*", "rev-vdW-DF2": [-3.37, 8.7, 9.4, 9.9], "r²SCAN+rVV10": [-3.81, 0.41, 9.9, 10.4, 10.7], "optB88-vdW": [-3.16, 0.68, 6.9, 7.9, 8.7], "RPBE": [-1.9, 0.83, 5.3, 6.6, 7.5], "bonds_at_the_saddle": "C–H 1.44 Å", "log10_prefactor": 13.9}, {"step": "Ir(EtCp)(cod)* → Ir(cyclo[CH2CH2CHCHCH2CHCHCH])(EtCp)* + H*", "rev-vdW-DF2": [-3.32, 8.4, 9.2, 9.8], "r²SCAN+rVV10": [-3.85, 0.46, 9.3, 9.9, 10.4], "optB88-vdW": [-3.06, 0.57, 8.2, 9.0, 9.6], "RPBE": [-1.67, 0.75, 6.3, 7.4, 8.2], "bonds_at_the_saddle": "C–H 1.41 Å", "log10_prefactor": 14.0}, {"step": "Ir(EtCp)(cod)* → Ir(EtCp)(cod)(g)", "rev-vdW-DF2": [1.81, 1.81, -0.9, 2.5, 4.7], "r²SCAN+rVV10": [2.23, 2.23, -5.4, -1.3, 1.6], "optB88-vdW": [1.83, 1.83, -1.1, 2.2, 4.5], "RPBE": [-0.14, 0.0, 13.0, 13.1, 13.1], "log10_prefactor": 18.3}], "HCOOH*": [{"step": "HCOOH* → HCOO* + H*", "values": "as above"}, {"step": "HCOOH* → HCO* + OH*", "rev-vdW-DF2": [-0.74, 0.23, 9.6, 9.9, 10.2], "r²SCAN+rVV10": [-0.94, 0.19, 9.9, 10.2, 10.5], "optB88-vdW": [-0.69, 0.23, 9.6, 9.9, 10.2], "RPBE": [-0.32, 0.49, 6.7, 7.6, 8.2], "bonds_at_the_saddle": "C–O 1.87 Å", "log10_prefactor": 11.9}, {"step": "HCOOH* → COOH* + H*", "rev-vdW-DF2": [-0.95, 0.38, 8.9, 9.5, 10.0], "r²SCAN+rVV10": [-1.14, 0.36, 9.1, 9.7, 10.1], "optB88-vdW": [-0.88, 0.44, 8.4, 9.0, 9.5], "RPBE": [-0.8, 0.53, 7.3, 8.2, 8.8], "bonds_at_the_saddle": "C–H 1.18 Å", "log10_prefactor": 12.9}, {"step": "HCOOH* → HCOOH(g)", "rev-vdW-DF2": [0.85, 0.85, 7.8, 9.3, 10.3], "r²SCAN+rVV10": [1.06, 1.06, 5.6, 7.4, 8.7], "optB88-vdW": [0.87, 0.87, 7.6, 9.1, 10.1], "RPBE": [0.2, 0.2, 13.0, 13.1, 13.1], "log10_prefactor": 16.7}], "(EtCp)*": [{"step": "(EtCp)* → cyclo[C(CH2CH2)CHCHCHCH]* + H*", "values": "as above"}], "cod*": [{"step": "cod* → cyclo[CH2CH2CHCHCH2CHCHCH]* + H*", "rev-vdW-DF2": [-0.71, 0.35, 9.4, 10.0, 10.4], "r²SCAN+rVV10": [-0.87, 0.33, 9.7, 10.2, 10.6], "optB88-vdW": [-0.64, 0.4, 8.9, 9.6, 10.0], "RPBE": [-0.58, 0.43, 8.6, 9.3, 9.8], "bonds_at_the_saddle": "C–H 1.18 Å", "log10_prefactor": 13.1}, {"step": "cod* → cyclo[CCH2CH2CHCHCH2CH2CH]* + H*", "rev-vdW-DF2": [-0.25, 0.53, 9.2, 9.9, 10.5], "r²SCAN+rVV10": [-0.43, 0.51, 9.4, 10.1, 10.6], "optB88-vdW": [-0.1, 0.6, 8.5, 9.3, 9.9], "RPBE": [-0.06, 0.6, 8.5, 9.4, 10.0], "bonds_at_the_saddle": "C–H 1.51 Å", "log10_prefactor": 14.6}, {"step": "cod* → cod(g)", "rev-vdW-DF2": [2.84, 2.84, -11.4, -6.1, -2.4], "r²SCAN+rVV10": [3.3, 3.3, -16.3, -10.1, -5.8], "optB88-vdW": [2.72, 2.72, -10.1, -5.0, -1.5], "RPBE": [0.82, 0.82, 10.1, 11.7, 12.7], "log10_prefactor": 18.9}]}, "the_precursor_alone": {"about": "One dose and purge of the precursor on the clean face at 400 °C, in rev-vdW-DF2's simulation.", "gases_given_off_less_taken_up_per_nm2": {"H2(g)": 8.3, "Ir(EtCp)(cod)(g)": -1.2}, "left_on_each_nm2": {"C*": 1.5, "CCHCHCC*": 1.0, "CCHCHCCCHCHC*": 0.79, "CHCCHCHC*": 0.51, "CCHCHC*": 0.43}, "one_of_its_routes": "Ir(EtCp)(cod)(g) → Ir(s) + CCHCHCCCHCHC* + CHCCHCHC* + 1/2 CCHCHC* + 13/2 H2(g)", "steps": [{"step": "Ir(EtCp)(cod)(g) → Ir(EtCp)(cod)*", "values": "as above"}, {"step": "Ir(EtCp)(cod)* → Ir(cod)* + (EtCp)*", "values": "as above"}, {"step": "Ir(cod)* → Ir(cyclo[CCH2CH2CHCHCH2CH2CH])* + H*", "values": "as above"}, {"step": "Ir(cyclo[CCH2CH2CHCHCH2CH2CH])* → Ir* + cyclo[CCH2CH2CHCHCH2CH2CH]*", "values": "as above"}, {"step": "cyclo[CCH2CH2CHCHCH2CH2CH]* → cyclo[CCCH2CH2CHCHCH2CH2]* + H*", "values": "as above"}, {"step": "cyclo[CCCH2CH2CHCHCH2CH2]* → cyclo[CCCH2CH2CCHCH2CH2]* + H*", "values": "as above"}, {"step": "cyclo[CCCH2CH2CCHCH2CH2]* → cyclo[CCCH2CH2CCCH2CH2]* + H*", "values": "as above"}, {"step": "cyclo[CCCH2CH2CCCH2CH2]* → cyclo[CCCH2CH2CCCH2CH]* + H*", "values": "as above"}, {"step": "cyclo[CCCH2CH2CCCH2CH]* → cyclo[CCCH2CH2CCCHCH]* + H*", "values": "as above"}, {"step": "cyclo[CCCH2CH2CCCHCH]* → cyclo[CCCH2CHCCCHCH]* + H*", "values": "as above"}, {"step": "(EtCp)* → cyclo[C(CH2CH2)CHCHCHCH]* + H*", "values": "as above"}, {"step": "cyclo[C(CH2CH2)CHCHCHCH]* → cyclo[C(CH2CH)CHCHCHCH]* + H*", "values": "as above"}, {"step": "cyclo[CCCH2CHCCCHCH]* → CCH2CHCCCHCHC*", "values": "as above"}, {"step": "cyclo[C(CH2CH)CHCHCHCH]* → cyclo[C(CH2C)CHCHCHCH]* + H*", "values": "as above"}, {"step": "cyclo[C(CH2C)CHCHCHCH]* → CHCHCHCHCCH2C*", "values": "as above"}, {"step": "CCH2CHCCCHCHC* → CCHCHCCCHCHC* + H*", "values": "as above"}, {"step": "CHCHCHCHCCH2C* → CHCCHCHCCH2C* + H*", "values": "as above"}, {"step": "CHCCHCHCCH2C* → CHCCHCHC* + CH2C*", "rev-vdW-DF2": [0.19, 1.16, 2.2, 4.3, 5.7], "r²SCAN+rVV10": [0.15, 1.24, 1.4, 3.6, 5.2], "optB88-vdW": [0.26, 1.11, 2.8, 4.7, 6.1], "RPBE": [0.14, 1.1, 2.9, 4.8, 6.2], "bonds_at_the_saddle": "C–C 2.50 Å", "log10_prefactor": 14.5}, {"step": "CH2C* → CHC* + H*", "values": "as above"}, {"step": "2 CHC* → CCHCHC*", "times": "1/2", "values": "as above"}, {"step": "2 H* → H2*, with no saddle by assumption", "times": "13/2", "values": "as above"}, {"step": "H2* → H2(g)", "times": "13/2", "values": "as above"}, {"step": "Ir* → Ir(s)", "values": "as above"}]}, "by_thermodynamics": {"about": "Each reactant's most favourable overall reaction by itself or with the film, whatever its rate, among the calculated solids and this network's gases, by rev-vdW-DF2's free energy at 300 °C.", "Ir(EtCp)(cod)": {"reaction": "Ir(EtCp)(cod)(g) → Ir(s) + 39/4 C(s) + 21/4 CH4(g)", "electronic energy, and free energy at 200, 300 and 400 °C with each gas at 1 bar, in eV": {"rev-vdW-DF2": [-5.79, -8.85, -9.42, -9.96], "r²SCAN+rVV10": [-5.97, -9.03, -9.59, -10.14], "optB88-vdW": [-5.98, -9.04, -9.61, -10.15], "RPBE": [-5.19, -8.25, -8.82, -9.37]}, "agreement": "The functionals agree on the sign at 300 °C, where they differ by up to 0.79 eV, or 8% of its mean size."}, "HCOOH": {"reaction": "HCOOH(g) → 3/4 CO2(g) + 1/4 CH4(g) + 1/2 H2O(g)", "electronic energy, and free energy at 200, 300 and 400 °C with each gas at 1 bar, in eV": {"rev-vdW-DF2": [-0.48, -0.78, -0.84, -0.9], "r²SCAN+rVV10": [-0.51, -0.81, -0.87, -0.93], "optB88-vdW": [-0.5, -0.8, -0.86, -0.92], "RPBE": [-0.62, -0.92, -0.98, -1.04]}, "agreement": "The functionals agree on the sign at 300 °C, where they differ by up to 0.14 eV, or 16% of its mean size."}}, "decomposition_in_the_gas": {"method": "Single points in Gaussian bases in our DFT code, on PBE0-D3(BJ) structures, for the single steps that a search with the learned potential OrbMol-v2 found likeliest. Saddles have transition-state theory's rates, and bonds that break without one a ceiling, from rejoining at every collision. The rates are for 10 Pa of the vapour in 100 Pa of N2, and are forward ones alone, so less is lost where the products rejoin. Surfaces, chains and routes of several steps aren't counted, and can be far faster. Against 5 measured rates of silanes' and aluminium alkyls' eliminations at high pressure, the rates were off by a mean factor of 18.1 in ωB97M-V, 19.8 in PBE0-D3(BJ) and 86.0 in r²SCAN-D4. As free-energy barriers, in ωB97M-V, 8 differences between them of over 0.2 eV (0.68 on average) were 29% off, and 100% had the right sign. So ωB97M-V missed our pass mark (tenfold, with differences under 50% off and 85% right in sign). No transition metal's rate was checked, nor the slowing at low pressure. These rates aren't in the simulation.", "Ir(EtCp)(cod)": {"fastest_at_400_°C": "Ir(EtCp)(cod) → Ir(cyclo[C(CH2)CHCHCHCH])(cod) + CH3", "doubts": ["A cyclic diene can pass its hydrogens to the metal and on to another ligand, or lose them as H2, in several steps, which the total lacks."], "log10 of a ceiling on the calculated channels' forward rate per second at 200, 300 and 400 °C": {"ωB97M-V": [-18.6, -12.0, -7.3], "PBE0-D3(BJ)": [-16.9, -10.6, -6.1], "r²SCAN-D4": [-13.4, -7.7, -3.7], "ωB97M(2)": [-18.9, -12.2, -7.5]}}, "HCOOH": {"fastest_at_400_°C": "HCOOH → H2O + CO", "log10 of the calculated channels' forward rate per second at 200, 300 and 400 °C": {"ωB97M-V": [-18.4, -13.1, -9.4], "PBE0-D3(BJ)": [-18.0, -12.8, -9.1], "r²SCAN-D4": [-16.7, -11.7, -8.2], "ωB97M(2)": [-18.3, -13.0, -9.3], "CCSD(T)": [-18.4, -13.1, -9.3]}}}}, "simulated_growth": {"about": "Simulated every 25 °C. Growth is the metal's atoms a nm² in the last cycle, and counts from 0.15. It's unlimited, as in chemical vapour deposition, if it's over 30 or if a dose of the precursor by itself still deposits over a quarter as much after 200 to 1,900 s of it, on the shared steps, which lack any traps or routes that this cycle's add. That deposit may then still be changing, by tenfold or more. What one reactant deposits otherwise is named at about that share, and etching is a net loss of the metal. Such rates assume an endless supply of gas. Self-limited growth needn't be saturated, since the cycle may clear the residues that stop a reactant by itself. A window is where growth is self-limited, the metal's share of the deposit is within 9 at.% of the film's, the precursor doesn't go on depositing with its residues, and no foreign solid is named. One is named only if it's favoured at the end of every dose (in unlimited growth, of the precursor's), among the elements and the incomplete set of compounds, nearly all binary, that were calculated. The face also has to hold over one atom a nm² of each of its foreign elements, even if only in whole ligands, so a solid may be favoured within a window too. Of several, the one that gains most for each of its atoms is named, though another may be more stable. Where the cycles swing, and no solid passes that test in all of them, one that passes it in over half of them is named. Wherever growth passed those tests as self-limited, up to five cycles were also run with the precursor's dose 100 times as long, and likewise with that of any co-reactant with Al or Zn. The precursor's part of a deposit is its metal, and that co-reactant's is all the rest. Unless that part was then under 4.5 atoms a nm², or under 7.5 times the usual growth, whole runs followed with the dose 10 and 100 times as long, and one that swings gives its mean. A rise from one length to the next is steep if each usual dose's length adds over 0.15 atoms a nm², and over a quarter of the usual growth. Growth doesn't count as self-limited where that part passes 45 atoms a nm² (80 for the precursor on a metal, with a co-reactant of Si or B, or with one of Al or Zn where the precursor alone deposits under 0.15) with or after a steep rise, even if it then levels off. Where the hundredfold dose gave under 45, but over 13.5 and over 22.5 times the usual growth, a dose 1,000 times as long was run too, which counts only if its own rise is steep. All those runs start from the clean face, which a longer dose can poison sooner, so a rise can be missed. The amounts are given up to 400 °C, and not for the further runs. All four functionals put every checked deposition from a halide, a carbonyl or RuO4 too far uphill, by about half of its enthalpy's mean size, so a lack of growth, or etching, may be false even where they agree.", "doubt": "The precursor's carbon has no sink in the model's main runs, so any that stays shuts the face, and limits the growth by assumption. A lack of deposition by the precursor alone, or a window's upper end, is therefore no sign that it's stable. In the other limit, if its carbon can also become graphite with no barrier, which may be too easy, the precursor alone first goes on depositing at 325 °C in rev-vdW-DF2. Only bare C atoms and chains become graphite, so any other fragments can jam the face, and delay that by over 100 K. At 325 °C in optB88-vdW the cycles don't settle, but swing, and their mean is given. Such swings need the model's uniform layer, and may not be real.", "rev-vdW-DF2": {"outcomes": {"50 to 325 °C": "no growth of Ir, with solid C favoured", "350 to 500 °C": "self-limited growth, with solid C favoured", "525 to 650 °C": "self-limited growth"}, "°C": [100, 150, 200, 250, 300, 350, 400], "Ir in a cycle": [0, 0, 0, 0, 0, 0.61, 0.69], "Ir from the precursor alone, with no sink for its carbon": [0, 0, 0, 0, 0, 0, 0], "Ir from the precursor alone, if its residues can form solids, and its carbon graphite, with no barrier": [0, 0, 0, 0, 0.019, 6.0, 58], "C left in broken ligands by its first dose": [20, 23, 23, 22, 22, 20, 17], "at_325_°C_where_the_cycles_give_no_growth": {"left_on_each_nm2": {"CCHCHC*": 4.0, "CCHCHCCCHCHC*": 0.22, "CCHCHCC*": 0.07}, "most_limiting_step": "CHC* → CH* + C*, in the dose and purge of HCOOH. Its barrier on the bare face is 1.35 eV. Made ten times faster both ways, it raises the growth a few cycles later from 0.0017 to 0.6, the most of 39 tried that pile up no residue. Over the last 20 of 200 more cycles the mean growth is 0.55 with that haste, and 0.0016 without."}}, "r²SCAN+rVV10": {"outcomes": {"50 to 375 °C": "no growth of Ir, with solid C favoured", "400 to 600 °C": "self-limited growth, with solid C favoured", "625 to 650 °C": "self-limited growth"}, "°C": [100, 150, 200, 250, 300, 350, 400], "Ir in a cycle": [0, 0, 0, 0, 0, 0], "Ir from the precursor alone, with no sink for its carbon": [0, 0, 0, 0, 0, 0, 0], "Ir from the precursor alone, if its residues can form solids, and its carbon graphite, with no barrier": [0, 0, 0, 0, 0, 0.46, 2.9], "C left in broken ligands by its first dose": [24, 25, 25, 25, 23, 22, 21], "at_375_°C_where_the_cycles_give_no_growth": {"left_on_each_nm2": {"CCHCHC*": 3.1, "CCHCHCC*": 0.42, "CCHCHCCCHCHC*": 0.41, "CHCHCCCHCHC*": 0.077}, "most_limiting_step": "CHC* → CH* + C*, in the dose and purge of HCOOH. Its barrier on the bare face is 1.35 eV. Made ten times faster both ways, it raises the growth a few cycles later from 0.0078 to 0.36, the most of 43 tried that pile up no residue. Over the last 20 of 200 more cycles the mean growth is 0.36 with that haste, and 0.0078 without."}}, "optB88-vdW": {"outcomes": {"50 to 300 °C": "no growth of Ir, with solid C favoured", "325 to 500 °C": "self-limited growth, with solid C favoured", "525 to 650 °C": "self-limited growth"}, "°C": [100, 150, 200, 250, 300, 350, 400], "Ir in a cycle": [0, 0, 0, 0, 0, 1.1, 1.1], "Ir from the precursor alone, with no sink for its carbon": [0, 0, 0, 0, 0, 0, 0], "Ir from the precursor alone, if its residues can form solids, and its carbon graphite, with no barrier": [0, 0, 0, 0, 0.026, 3.2, 56], "where_the_layer_swings_from_cycle_to_cycle_so_that_the_last_ones'_mean_is_given": "325 °C", "C left in broken ligands by its first dose": [19, 22, 22, 22, 22, 21, 20], "at_300_°C_where_the_cycles_give_no_growth": {"left_on_each_nm2": {"CCHCHCCCHCHC*": 2.0, "CCHCHC*": 1.7}, "most_limiting_step": "The face is still slowly filling with C, of which the doses remove less than they bring."}}, "RPBE": {"outcomes": {"50 to 650 °C": "no growth of Ir"}, "°C": [100, 150, 200, 250, 300, 350, 400], "Ir in a cycle": [0, 0, 0, 0, 0, 0, 0], "Ir from the precursor alone, with no sink for its carbon": [0, 0, 0, 0, 0, 0, 0], "Ir from the precursor alone, if its residues can form solids, and its carbon graphite, with no barrier": [0, 0, 0, 0, 0, 0, 0], "C left in broken ligands by its first dose": [0, 0, 0, 0, 0, 0, 0.0069], "at_400_°C_where_the_cycles_give_no_growth": {"left_on_each_nm2": {"O*": 0.36}, "most_limiting_step": "Ir(EtCp)(cod)* → Ir(cod)* + (EtCp)*, in the dose and purge of Ir(EtCp)(cod). Its barrier on the bare face is 0.26 eV. Made ten times faster both ways, it raises the growth a few cycles later from 0.00046 to 0.0043, the most of 60 tried that pile up no residue. Over the last 20 of 200 more cycles the mean growth is 0.0043 with that haste, and 0.00046 without."}}, "rev-vdW-DF2, if every adsorbate crowds every other": {"50 to 625 °C": "no growth of Ir, with solid C favoured", "650 °C": "self-limited growth"}}, "one_simulated_cycle": {"about": "Cycle 5 of rev-vdW-DF2's simulation at 375 °C, on each nm². Only the largest amounts are given.", "doses": [{"dose": "Ir(EtCp)(cod)", "gases_given_off_less_taken_up": {"H2(g)": 4.7, "Ir(EtCp)(cod)(g)": -0.66, "CO(g)": 0.44}, "left_after_its_purge": {"C*": 3.6, "CCHCHCC*": 0.72, "CCHCHCCCHCHC*": 0.46, "CHCCHCHC*": 0.28, "CCHCHC*": 0.2}}, {"dose": "HCOOH", "gases_given_off_less_taken_up": {"HCOOH(g)": -74000, "H2(g)": 68000, "CO2(g)": 68000, "CO(g)": 5800, "H2O(g)": 5800}, "left_after_its_purge": {"C*": 3.2, "CO*": 0.44}}]}, "simulated_window_up_to_400_°C": {"rev-vdW-DF2": "none", "r²SCAN+rVV10": "none", "optB88-vdW": "none", "RPBE": "none", "agreement": "No functional has one.", "rev-vdW-DF2, if every adsorbate crowds every other": "none", "rev-vdW-DF2, if the steps whose tops weren't found have no barrier": "none", "self-limited growth, without the window's other conditions": {"rev-vdW-DF2": "350 to 400 °C", "r²SCAN+rVV10": "400 °C", "optB88-vdW": "325 to 400 °C", "RPBE": "none"}}}